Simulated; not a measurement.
{"formula": "KInTe2", "space_group": "I4/mcm", "property": "surface energy and band edges", "of": {"face": "(1 0 0)", "termination": "Te, with KIn at 1.52 Å beneath it as cut"}, "method": {"name": "r²SCAN+rVV10 on a slab, with HSE06 for the band edges that are marked so", "program": "dft", "known_error": "In our tests on ten faces, ionisation energies were on average 0.4 eV off in HSE06 and 0.8 in r²SCAN, and up to 1.1 and 1.7 too low (MgO), and seven faces' affinities 0.3 and 0.4 eV off on average, and up to 0.9 and 1.2; the surface energy is untested."}, "notes": ["The cut breaks 12.7 K–Te (3.66 Å) bonds per nm², for the two new faces together.", "The slab is bare and stoichiometric. A learned potential (PET-OMat) chose its cut and starting positions, from which r²SCAN+rVV10 relaxed it, with its middle held. A reconstruction may have been missed.", "The remaining notes are on the crystal's structure and ground state.", "The gap in r²SCAN+rVV10 is typically 20 to 30% too narrow, by our tests.", "With spin–orbit coupling a gap in r²SCAN+rVV10 is usually too narrow, so it needn't be nearer the real one than the gap without."], "values": {"surface_energy_J_per_m2": 0.31, "ionisation_energy_eV": 5.59, "electron_affinity_eV": 4.28, "ionisation_energy_hse06_eV": 5.81, "electron_affinity_hse06_eV": 4.09, "gap_at_face_eV": 1.31, "tensile_surface_stress_averaged_over_directions_N_per_m": 0.2, "outer_atoms_move_out_from_slab_middle_A": {"Te": 0.05}}, "structure": {"cell": {"a": 8.603, "c": 7.329}, "sites": [["K", "4a", 0, 0, 0.25], ["In", "4b", 0, 0.5, 0.25], ["Te", "8h", 0.1769, 0.6769, 0]], "relaxed_in": "r²SCAN+rVV10", "starting_structure": "a measured one from the Crystallography Open Database", "slab": {"atoms": 40, "thickness_A": 21.5, "surface_cell": {"a": 7.33, "b": 8.6, "gamma": 90.0}}}, "ground_state": {"method": "r²SCAN+rVV10", "program": "dft", "energy_above_hull_meV_per_atom": 0, "magnetic_order": "none"}, "notes_on_the_results": {"notes": ["The values leave out spin–orbit coupling, which takes the crystal's gap from 1.31 to 1.19 eV, and can move both band edges."]}, "run_times": {"this_property": ["The learned potential PET-OMat, first guess at the structure, which DFT may not use (8 atoms): 8 s on 4 vCPUs (Intel Xeon).", "The learned potential PET-OMat, screening and relaxations of candidate slabs, 3 runs (at most 128 atoms): from 27 s (1 face) to 5.9 min (12 faces) on 16 vCPUs, summing to 7.8 min.", "r²SCAN+rVV10 relaxation in a fixed cell, 2 runs (24 atoms, cell with vacuum): 42 s (6 k-points, 4 steps) and 59 s (9 k-points, 5 steps) on 4 vCPUs (Intel Xeon 6975P-C).", "r²SCAN+rVV10 single point, 5 runs: from 7 s (8 atoms, 54 k-points) to 38 s (24 atoms, 9 k-points, cell with vacuum) on 4 vCPUs (Intel Xeon), summing to 1.8 min.", "r²SCAN+rVV10 relaxation in a fixed cell, 4 runs (cell with vacuum): from 21 s (32 atoms, 9 k-points, 2 steps) to 59 s (48 atoms, 6 k-points, 5 steps) on 16 vCPUs (Intel Xeon), summing to 2.6 min.", "r²SCAN+rVV10 single point, 5 runs (cell with vacuum): from 9 s (32 atoms, 9 k-points) to 30 s (48 atoms, 6 k-points) on 16 vCPUs, summing to 94 s.", "r²SCAN+rVV10 single point, 2 runs (24 atoms, 4 k-points, cell with vacuum): 30 to 33 s each on 4 vCPUs (Intel Xeon).", "r²SCAN+rVV10 single point with band energies, 3 runs (cell with vacuum): from 30 s (32 atoms, 9 k-points, bands at 20 k-points) to 1.7 min (48 atoms, 6 k-points, bands at 17 k-points) on 16 vCPUs (Intel Xeon), summing to 3.2 min.", "r²SCAN+rVV10 single point with band energies, 2 runs (8 atoms, bands at 1 k-point): 4 s (3×3×3 k-mesh) and 5 s (4×4×4 k-mesh) on 4 vCPUs (Intel Xeon).", "HSE06 single point with band energies (8 atoms, 4×4×4 k-mesh, bands at 5 k-points): 29 s on 16 vCPUs (Intel Xeon).", "HSE06 single point, 3 runs (4 k-points, cell with vacuum): from 39 s (24 atoms) to 93 s (32 atoms) on 16 vCPUs (Intel Xeon), summing to 3.5 min.", "Together these used 5.4 vCPU-hours.", "These runs were for 3 cuts of its faces together."]}}